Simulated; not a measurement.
{"conductor": "TaN (rock salt)", "space_group": "Fm-3m (225)", "shape": "a free-standing wire along [100]", "atoms_in_the_bare_cut's_repeat": "Ta16N16", "nominal_diameter_nm_at_r²SCAN's_lattice": 0.99, "series": ["The wires of TaN (rock salt) along [100]"], "about": "The ballistic conductance counts the channels that are open along the current, with the atoms at rest. It's the most that this perfect periodic structure could pass, with ideal contacts, and isn't a resistivity: a real line conducts far less once it's longer than a mean free path, and roughness can scatter its surface's states most.", "method": "Plane-wave PAW DFT in VASP, in r²SCAN, PBEsol, RPBE and PBEsol+SOC, at 450 eV, with the datasets N and Ta_pv, about 11 Å of vacuum and no dipole correction. The structure is r²SCAN's, and in PBEsol and RPBE it's scaled evenly to that method's own bulk volume, without being relaxed again. PBEsol+SOC adds spin–orbit coupling to PBEsol's converged potential, without further self-consistency. The self-consistent run, which gives the work function, has a Gaussian smearing of 0.06 eV, and k-points that span 60 Å or more. In its fixed potential we took the bands and their slopes at 45 k-points in r²SCAN, on a mesh that is 3 times as fine near the Fermi level. Our own script then continued each level linearly across its cell of that mesh, found the chemical potential at 300 K, and averaged the number of open channels over the electrons' energies. The bulk's values are calculated likewise, along the same direction. The nominal diameter and cross-section are those of a cylinder that holds the conductor's atoms at the bulk's mean volume for an atom. The excess energy is at 0 K, over as much of the bulk crystal as its atoms make. 1 fΩ m² is 10⁻¹⁵ Ω m², and one quantum is 77.5 µS.", "structure_found_by": "Of the round cuts of about this diameter through the crystal, we took the one that breaks the fewest bonds for its girth and keeps near the formula, by a count of bonds and not by DFT. It keeps r²SCAN's bulk lattice along its axis, in the shortest repeat. PBEsol relaxed all its atoms, both as cut and from a shaken start with no symmetry. The shaken one ended 0.018 eV lower, and r²SCAN then relaxed that. Longer repeats and other packings weren't searched, so it needn't be the lowest form, and a real wire might reconstruct or break up. r²SCAN's relaxation has 0.1 eV of smearing, and k-points that span 80 Å or more. With those it also tried a start with parallel moments and one with mixed signs. The cell is 0.034 eV lower with moments, so it was relaxed again with them, and the other methods start from those. Each method's final run also started from larger moments, whose state is taken, with no further relaxation, if it's over 3 meV lower. Another magnetic order may be lower still.", "tests": "Our sums gave free electrons' exact conductance within 1% in one, two and three dimensions, but they can miscount at a node or a small gap, usually upwards, unless the mesh there is very fine. Several metals' bulk conductances are within about 1% of those that a second code, our DFT code, gave by another method, and CoSi's and CuAl2's within 3%. A finer mesh moved most tested bulks' by at most about 1%. In six wires, of Cu, Ru, Mo, NiAl, CoSi and NbAs, a cutoff of 600 eV, 5 Å more vacuum or denser k-points in the self-consistent run moved r²SCAN's conductance by at most 1.3%, its excess energy by 0.2% and its work function by 0.09 eV (2%). Two other settings matter more. ", "lab_check": "The conductance hasn't been checked against measurements. The work functions missed our check, on 24 clean faces of ten elements, in films of 1.5 nm or more, against Derry, Kern and Worth's recommended values (as arXiv:1902.07811 quotes them). On average r²SCAN's were 0.28 eV (5.9%) off, PBEsol's 0.20 eV (4.2%) and RPBE's 0.41 eV (8.7%), mostly too low, where our mark was 5%. Their changes between faces were 38 to 43% off, against a mark of 35%, though about 89% had the right sign.", "doubts": ["Some of these results are doubtful; see the notes after them."], "results": {"r²SCAN": {"ballistic_conductance_along": {"[100]": {"in_quanta_of_2e2_over_h": 8.54, "per_area_of_the_cross_section_per_fOhm_m2": 0.855, "the_bulk's_per_fOhm_m2": 1.49, "over_the_bulk's": 0.576, "quanta_with_the_chemical_potential_shifted_by_eV": {"-0.2": 8.54, "-0.1": 8.94, "+0.1": 8.5, "+0.2": 8.06}, "percent_in_the_up_spin": 48, "conductivity_over_the_bulk's_if_all_states_had_one_lifetime": 0.337}}, "density_of_states_at_the_chemical_potential_per_eV_and_atom_of_the_conductor": 0.343, "the_bulk's_density_of_states": 0.388, "work_function_eV": 3.23, "excess_energy_eV_per_atom": 0.366, "excess_energy_per_nominal_surface_J_m2": 1.37, "moments_in_the_atoms'_spheres_muB": {"least": -0.03, "most": 0.14, "sum": 1.59}}, "PBEsol": {"lengths_scaled_by": 0.9947, "ballistic_conductance_along": {"[100]": {"in_quanta_of_2e2_over_h": 9.51, "per_area_of_the_cross_section_per_fOhm_m2": 0.962, "the_bulk's_per_fOhm_m2": 1.5, "over_the_bulk's": 0.641, "quanta_with_the_chemical_potential_shifted_by_eV": {"-0.2": 8.99, "-0.1": 8.54, "+0.1": 8.28, "+0.2": 7.37}, "conductivity_over_the_bulk's_if_all_states_had_one_lifetime": 0.299}}, "density_of_states_at_the_chemical_potential_per_eV_and_atom_of_the_conductor": 0.877, "the_bulk's_density_of_states": 0.391, "work_function_eV": 3.32, "excess_energy_eV_per_atom": 0.438, "excess_energy_per_nominal_surface_J_m2": 1.65, "moments_in_the_atoms'_spheres_muB": "none"}, "RPBE": {"lengths_scaled_by": 1.0086, "ballistic_conductance_along": {"[100]": {"in_quanta_of_2e2_over_h": 9.04, "per_area_of_the_cross_section_per_fOhm_m2": 0.889, "the_bulk's_per_fOhm_m2": 1.45, "over_the_bulk's": 0.612, "quanta_with_the_chemical_potential_shifted_by_eV": {"-0.2": 8.95, "-0.1": 8.68, "+0.1": 8.79, "+0.2": 7.68}, "percent_in_the_up_spin": 54, "conductivity_over_the_bulk's_if_all_states_had_one_lifetime": 0.323}}, "density_of_states_at_the_chemical_potential_per_eV_and_atom_of_the_conductor": 0.677, "the_bulk's_density_of_states": 0.413, "work_function_eV": 3.16, "excess_energy_eV_per_atom": 0.28, "excess_energy_per_nominal_surface_J_m2": 1.03, "moments_in_the_atoms'_spheres_muB": {"least": 0.0, "most": 0.09, "sum": 0.95}}, "PBEsol+SOC": {"lengths_scaled_by": 0.9947, "ballistic_conductance_along": {"[100]": {"in_quanta_of_2e2_over_h": 7.94, "per_area_of_the_cross_section_per_fOhm_m2": 0.803, "the_bulk's_per_fOhm_m2": 1.41, "over_the_bulk's": 0.569, "quanta_with_the_chemical_potential_shifted_by_eV": {"-0.2": 9.01, "-0.1": 8.65, "+0.1": 7.87, "+0.2": 8.26}, "conductivity_over_the_bulk's_if_all_states_had_one_lifetime": 0.244}}, "density_of_states_at_the_chemical_potential_per_eV_and_atom_of_the_conductor": 0.709, "the_bulk's_density_of_states": 0.39}}, "agreement_on_the_conductance_per_area": {"[100]": {"range_across_methods_as_percent_of_their_mean": 18, "it_is": "below the bulk's in every method"}}, "inside_the_wire": {"about": "In r²SCAN. The shares of the conductance along [100] weigh each state by its projections on the atoms' spheres, which favour d orbitals.", "a_bond_joins_atoms_of_the_ideal_cut_within_A": 2.64, "percent_of_the_bulk's_bonds_lost": 17, "mean_change_in_a_bond's_length_percent": 0.6, "widest_distance_across_between_nuclei_A": 9.1, "percent_of_atoms_that_lost_a_bond": 75, "percent_of_the_conductance_on_those": 81}, "structure_in_r²SCAN": {"repeat_A": [[4.3996, 0.0, 0.0]], "currents'_directions": {"[100]": [1.0, 0.0, 0.0]}, "atoms_A": [["Ta", 0.061, 3.395, 8.792], ["N", 2.29, 3.599, 8.793], ["Ta", 2.13, 5.083, 10.483], ["N", -0.098, 5.081, 10.281], ["Ta", 2.129, 5.087, 7.103], ["N", -0.101, 5.088, 7.308], ["Ta", 0.06, 6.774, 8.798], ["N", 2.289, 6.57, 8.794], ["Ta", 2.132, 2.135, 10.328], ["N", -0.065, 1.742, 10.577], ["Ta", 2.131, 2.141, 7.255], ["Ta", 0.057, 3.544, 11.741], ["N", -0.065, 1.749, 7.004], ["N", 2.252, 3.291, 12.134], ["Ta", 0.06, 3.554, 5.844], ["N", 2.256, 3.304, 5.453], ["Ta", 0.056, 6.618, 11.745], ["N", 2.252, 6.87, 12.141], ["Ta", 2.135, 8.029, 10.338], ["N", -0.061, 8.425, 10.589], ["Ta", 0.06, 6.626, 5.849], ["N", 2.257, 6.874, 5.459], ["Ta", 2.132, 8.034, 7.264], ["N", -0.063, 8.427, 7.013], ["Ta", 0.013, 0.762, 8.789], ["N", 2.163, 0.557, 8.787], ["Ta", 2.177, 5.079, 13.117], ["N", 0.025, 5.077, 13.321], ["Ta", 2.178, 5.091, 4.47], ["N", 0.028, 5.092, 4.263], ["Ta", 0.014, 9.407, 8.803], ["N", 2.165, 9.611, 8.799]], "their_moments_muB": [-0.03, 0.0, -0.03, 0.0, -0.03, 0.0, -0.03, 0.0, 0.11, 0.01, 0.1, 0.1, 0.01, 0.01, 0.11, 0.01, 0.1, 0.01, 0.11, 0.01, 0.11, 0.01, 0.1, 0.01, 0.09, 0.02, 0.1, 0.02, 0.09, 0.02, 0.1, 0.02]}, "notes_on_the_results": {"doubts": ["Ideal rock-salt TaN, our reference, is unstable: the interior of its thicker (100) and (110) films relaxed away from it. Such a distortion may be part of this wire's differences from the bulk.", "It has moments in r²SCAN, unlike the bulk in these runs. r²SCAN tends to overestimate a metal's moments, so they may be too large or spurious.", "The methods differ by over half on the largest moment, which is part of their spread."]}, "run_times": ["r²SCAN relaxation of a bulk crystal, in VASP, 2 runs (2 atoms): 19 to 34 s each on 16 vCPUs (AMD EPYC, Intel Xeon).", "r²SCAN bands of a bulk crystal, in VASP (2 atoms): 285 s on 16 vCPUs (Intel Xeon).", "PBEsol relaxation of a bulk crystal, in VASP, 2 runs (2 atoms): 20 to 42 s each on 16 vCPUs (AMD EPYC, Intel Xeon).", "PBEsol bands of a bulk crystal, in VASP (2 atoms): 101 s on 16 vCPUs (Intel Xeon).", "RPBE relaxation of a bulk crystal, in VASP, 2 runs (2 atoms): 15 to 23 s each on 16 vCPUs (AMD EPYC).", "RPBE bands of a bulk crystal, in VASP (2 atoms): 81 s on 16 vCPUs (AMD EPYC).", "PBEsol bands with spin–orbit coupling of a bulk crystal, in VASP (2 atoms): 402 s on 16 vCPUs (Intel Xeon).", "PBEsol relaxation of a wire, in VASP, 2 runs (32 atoms): 554 to 1,260 s each on 32 vCPUs (AMD EPYC, Intel Xeon).", "r²SCAN relaxation of a wire, in VASP, 2 runs (32 atoms): 1,588 to 1,862 s each on 32 vCPUs (AMD EPYC).", "r²SCAN single point of a wire, in VASP, 3 runs (32 atoms): 1,020 to 1,708 s each on 32 vCPUs (AMD EPYC, Intel Xeon).", "r²SCAN bands of a wire, in VASP (32 atoms): 8,313 s on 32 vCPUs (AMD EPYC).", "r²SCAN single point of a bulk crystal, in VASP (2 atoms): 60 s on 16 vCPUs (AMD EPYC).", "PBEsol bands of a wire, in VASP (32 atoms): 2,295 s on 32 vCPUs (AMD EPYC).", "PBEsol single point of a wire, in VASP (32 atoms): 604 s on 32 vCPUs (AMD EPYC).", "PBEsol single point of a bulk crystal, in VASP (2 atoms): 18 s on 16 vCPUs (AMD EPYC).", "RPBE bands of a wire, in VASP (32 atoms): 3,138 s on 32 vCPUs (Intel Xeon).", "RPBE single point of a wire, in VASP (32 atoms): 566 s on 32 vCPUs (AMD EPYC).", "RPBE single point of a bulk crystal, in VASP (2 atoms): 12 s on 16 vCPUs (Intel Xeon).", "PBEsol bands with spin–orbit coupling of a wire, in VASP (32 atoms): 4,778 s on 32 vCPUs (AMD EPYC)."]}